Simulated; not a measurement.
{"material": "amorphous Al₇₀La₁₆Sr₁₄ oxide", "family": "amorphous high-κ oxides", "design": {"base": "Al", "second": "Sr", "second_percent": 14, "third": "La", "third_percent": 16, "fourth": null, "fourth_percent": 0, "nitrogen": 0}, "nominal_atomic_percent": {"Al": 28.81, "La": 6.58, "O": 58.85, "Sr": 5.76}, "method": "The learned potential PET-MAD-S 1.6 cooled 6 melts of about 101 atoms (starting temperature 3200 to 3800 K) at 70 to 84 K/ps, with its pressure corrected to DFT's, to 45% of their starting temperature, and then to 300 K in a few ps. r²SCAN+rVV10 then relaxed each glass's atoms and volume at 0 K. Springs kept the hot anions from pairing. So fast a quench leaves more disorder than a real glass has, and the composition may really crystallise or unmix. VASP then calculated the cells in r²SCAN+rVV10 at one k-point, without spin. A cell counts as relaxed if no force is over 0.15 eV/Å. A learned potential proposes how the ions follow a strain or a field, and directions in which it slides are pinned. That can leave one cell's modulus a fifth too high. The moduli are Voigt's averages, an upper bound. Neighbours are counted within 1.32 times the cation's usual distance to its three nearest anions, and their means are over the cations. The mean bond length averages each kind of bond's median. The formation energy is from the elements' crystals and molecules, whose runs had their own cutoff and k-meshes, with no correction. ε∞ and the Born charges are plain r²SCAN's. The spectrum is VASP's r²SCAN+U, with a U of 3 eV on La's 4f shell, in Dudarev's form. It is of independent electrons on a 2×2×2 mesh, with the empty bands raised by HSE06's shift from r²SCAN+U's levels. Tauc's line is fitted where α is 30,000 to 200,000 per cm, and no gap is given where it ends well below the cells' lowest transitions. The index is at 633 nm, from ε∞ in a finite field, with that spectrum's dispersion.", "check_against_measurements": {"summary": "Against measurements on dense films and bulk glasses of oxides and oxynitrides, this method's mean error, and its root-mean-square error in a change, were: density 1% low and 5% (45 cases); Young's modulus 18% low and 21% (29 cases); index 1% high and 3% (34 cases); dielectric constant κ 3% low and 37% (76 cases); Tauc gap 13% low and 23% (31 cases, and 1 with no value). Over amorphous materials of all sorts, they were 1% high and 2% for 50 bond lengths, and 1% high and 13% for 53 coordination numbers. No formation energy or thermal conductivity was compared. Those cases had no U on La, so the Tauc gap and the index with it haven't been compared with measurements.", "properties": {"density": {"bar": "met", "least_change_taken_as_resolved": "12%"}, "Young's modulus": {"bar": "missed, with an error in a change of 21% (23% among films), against a bar of 11% and 64% for predicting no change", "least_change_taken_as_resolved": "26%"}, "refractive index": {"bar": "missed, with an error in a change of 4.1% among films, against a bar of 3.5% and 19% for predicting no change", "least_change_taken_as_resolved": "7%"}, "dielectric constant κ": {"bar": "missed, with an error in a change of 37% (45% among films), against a bar of 15% and 90% for predicting no change", "least_change_taken_as_resolved": "57%"}, "Tauc gap": {"bar": "missed, with an error in a change of 23%, against a bar of 9% and 39% for predicting no change", "least_change_taken_as_resolved": "26%"}, "mean bond length": {"bar": "missed, with an error in a change of 2.7% among films, against a bar of 2% and 22% for predicting no change", "least_change_taken_as_resolved": "4%"}, "mean coordination number": {"bar": "missed, with an error in a change of 13% (15% among films), against a bar of 10% and 69% for predicting no change", "least_change_taken_as_resolved": "17%"}}}, "density_g_per_cm3": {"mean": 3.911, "standard_error": 0.019, "cells": 6}, "youngs_modulus_gpa": {"mean": 90.476, "standard_error": 1.705, "cells": 6}, "refractive_index": {"mean": 1.74, "standard_error": 0.003, "cells": 4}, "static_dielectric_constant": {"mean": 11.945, "standard_error": 0.459, "cells": 4}, "tauc_gap_ev": {"mean": 5.641, "standard_error": 0.029, "cells": 4}, "mean_coordination": {"mean": 5.048, "standard_error": 0.036, "cells": 6}, "mean_bond_length_angstrom": {"mean": 2.099, "standard_error": 0.007, "cells": 6}, "formation_energy_ev_per_atom": {"mean": -3.337, "standard_error": 0.005, "cells": 6}, "reuss_lower_bound_on_youngs_modulus_gpa": 65.549, "neighbours": {"Al": {"O": {"number": 4.236, "median_distance_angstrom": 1.775}}, "La": {"O": {"number": 7.15, "median_distance_angstrom": 2.527}}, "O": {"Al": {"number": 2.07, "median_distance_angstrom": 1.775}, "La": {"number": 0.803, "median_distance_angstrom": 2.527}, "Sr": {"number": 0.657, "median_distance_angstrom": 2.598}}, "Sr": {"O": {"number": 6.686, "median_distance_angstrom": 2.598}}}, "spectrum": {"note": "Near and below the gap it includes the defect states that so fast a quench leaves.", "photon_energy_ev": [4.6, 5.1, 5.6, 6.1, 6.6, 7.1, 7.6, 8.1, 8.6], "epsilon_2": [0.0, 0.002, 0.033, 0.133, 0.362, 0.767, 1.303, 1.961, 2.563]}, "notes_on_the_results": {"remarks": ["HSE06's highest filled and lowest empty levels at Γ, which may be a defect's, lie 5.25, 4.85, 5.16, 5.32 eV apart in the cells. It puts the six levels on each side of the gap 1.13 eV further apart, on average, than r²SCAN+U does.", "Tauc's line is fitted to the cells' mean r²SCAN+U spectrum of independent electrons, raised by that much, where α is 30,000 to 200,000 cm⁻¹. α first reaches 10,000 cm⁻¹ at 5.80 eV and 100,000 cm⁻¹ at 6.95 eV.", "The cells' own indices are 1.745, 1.732, 1.738, 1.744, and those cells' mean density is 3.906 g/cm³."]}, "run_times": ["melt and quench on the learned potential PET-MAD-S 1.6 (with VASP's single points, to correct its pressure), 6 runs (97 to 102 atoms): 3,338 to 12,140 s each on 4 vCPUs (AMD EPYC, Intel Xeon).", "r²SCAN+rVV10 relaxation in VASP, 6 runs (97 to 102 atoms): 264 to 1,361 s each on 16 vCPUs (AMD EPYC, Intel Xeon).", "r²SCAN response to a field in VASP, 4 runs (100 to 102 atoms): 1,927 to 2,317 s each on 16 vCPUs (AMD EPYC).", "r²SCAN+rVV10 force constants in VASP, 4 runs (100 to 102 atoms): 526 to 860 s each on 16 vCPUs (AMD EPYC, Intel Xeon).", "r²SCAN+rVV10 elastic constants in VASP, 6 runs (97 to 102 atoms): 1,015 to 2,865 s each on 16 vCPUs (AMD EPYC).", "HSE06 levels in VASP, 4 runs (100 to 102 atoms): 241 to 265 s each on 16 vCPUs (AMD EPYC, Intel Xeon).", "r²SCAN+U levels in VASP, 4 runs (100 to 102 atoms): 180 to 247 s each on 4 vCPUs (AMD EPYC, Intel Xeon).", "r²SCAN+U optical spectrum in VASP, 4 runs (100 to 102 atoms): 640 to 744 s each on 16 vCPUs (AMD EPYC)."]}